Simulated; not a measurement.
{"formula": "Cu3FeSe4", "space_group": "Pmn2_1", "property": "relaxed structure and formation energy", "method": {"name": "r²SCAN", "program": "dft", "known_error": "On magnetic metals in our tests, it missed measured formation enthalpies by 0.08 eV per atom and volumes by 2% on average. Its competing phases and elements may have used any of our builds. Put on one zero, their energies agreed within 0.13 meV per atom in nine of ten, but about one magnetic run in fifty ended in another state."}, "notes": ["A learned potential took the relaxation's first steps, and DFT finished it. No distortion of lower symmetry was looked for, except any that an order of spins or orbitals brings, so the crystal may be unstable against one.", "The hull is built from a list of measured and predicted phases of these elements, in the same method. Most of those were relaxed by a learned potential and then loosely by DFT, which in a few left the potential's cell as it was.", "In our tests the cohesive energies of 22 transition metals missed by 0.4 eV per atom on average, and a compound carries its elements' errors in proportion.", "The states at the Fermi level are averaged over about 0.1 eV.", "A label such as Cu1 counts that element's sites, in the structure's order.", "Without a U, r²SCAN can turn an insulating sulfide or selenide with moments into a metal, as r²SCAN did GaV₄S₈ in our tests, though most such metals had no gap in HSE06 either.", "r²SCAN can give a metal moments that are too large, or that the real one lacks, and can choose the wrong order."], "structure": {"cell": {"a": 7.658, "b": 6.625, "c": 6.509}, "sites": [["Cu", "2a", 0, 0.1627, 0], ["Cu", "4b", 0.2498, 0.3309, 0.499], ["Fe", "2a", 0, 0.8301, 0.505], ["Se", "2a", 0, 0.1627, 0.6352], ["Se", "2a", 0, 0.8309, 0.1422], ["Se", "4b", 0.2511, 0.6653, 0.6347]], "relaxed_in": "r²SCAN", "before_relaxation": {"source": "a calculated one from the Alexandria database", "space_group": "Pmn2_1", "cell": {"a": 7.725, "b": 6.658, "c": 6.53}, "sites": [["Cu", "2a", 0, 0.1619, 0], ["Cu", "4b", 0.2491, 0.3314, 0.4986], ["Fe", "2a", 0, 0.8299, 0.5032], ["Se", "2a", 0, 0.1577, 0.6329], ["Se", "2a", 0, 0.8287, 0.145], ["Se", "4b", 0.2478, 0.6682, 0.6318]]}}, "values": {"formation_energy_eV_per_atom": -0.266, "energy_above_hull_meV_per_atom": 31, "cohesive_energy_eV_per_atom": 3.57, "band_gap_eV": 0.0, "states_at_fermi_level_per_eV_per_atom": 0.42, "unenhanced_sommerfeld_coefficient_mJ_per_K2_per_mol_of_atoms": 0.99, "density_g_per_cm3": 5.66, "volume_Å3_per_atom": 20.64, "magnetic_order": "ferromagnetic", "kind_of_order_is_decided_in_this_method": true, "net_moment_μB_per_formula_unit": 3.09, "dimensions_of_bonding": 3, "is_polar": true, "nearest_neighbours_Å": {"Fe–Se": 2.36, "Cu–Se": 2.37}, "neighbours": {"Cu1": "4 Se (1 at 2.37, 1 at 2.38 and 2 at 2.39 Å) [CuSe₄ tetrahedron, angles 106 to 113°]", "Cu2": "4 Se (1 at 2.37, 1 at 2.38 and 2 at 2.39 Å) [CuSe₄ tetrahedron, angles 106 to 113°]", "Fe": "4 Se (2 at 2.36 and 2 at 2.37 Å) [FeSe₄ tetrahedron]", "Se1": "1 Fe at 2.36 Å and 3 Cu (1 at 2.37 and 2 at 2.38 Å)", "Se2": "1 Fe at 2.36 Å and 3 Cu (1 at 2.38 and 2 at 2.39 Å)", "Se3": "1 Fe at 2.37 Å and 3 Cu (1 at 2.37 and 2 at 2.39 Å)"}, "shortest_distances_of_other_pairs_Å": {"Cu–Cu": 3.79, "Cu–Fe": 3.82}, "lowest_mixture_of_other_formulas": [{"formula": "CuSe", "space_group": "P-3m1", "share_of_atoms": 0.5, "formation_energy_eV_per_atom": -0.203, "structure_is_from": "our own calculations"}, {"formula": "CuFeSe2", "space_group": "P-42m", "share_of_atoms": 0.5, "formation_energy_eV_per_atom": -0.389, "structure_is_from": "our own calculations"}], "energy_above_that_mixture_meV_per_atom": 31}, "notes_on_the_results": {"notes": ["Through its 4 Se, each Cu shares corners with 8 Cu (Cu–Se–Cu 105 to 112°) and 4 Fe. Through its 4 Se, Fe shares corners with 12 Cu.", "The formation energy is relative to fcc Cu, ferromagnetic bcc Fe and trigonal Se.", "Another structure of this formula, one from Alexandria in space group P-43m, lies 27 meV per atom below the crystal. That structure has a formation energy of −0.293 eV per atom and 21.0 Å³ per atom, and is listed with 8 atoms in its primitive cell. On its own mesh of k-points, that structure's gap is zero in r²SCAN (a full calculation may find another magnetic order, and a gap that differs by about 1 eV)."]}, "run_times": {"relaxation_and_ground_state": ["The learned potential PET-OMat, first guess at the structure, which DFT may not use (16 atoms): 8 s on 4 vCPUs (AMD EPYC).", "r²SCAN single point, 2 runs (16 atoms): 46 s (36 k-points, spin-polarised) and 58 s (150 k-points, light settings) on 4 vCPUs (Intel Xeon).", "r²SCAN single point, 13 runs (spin-polarised): from 31 s (16 atoms, 160 k-points, light settings) to 4.1 min (64 atoms, 40 k-points, light settings) on 16 vCPUs (Intel Xeon), summing to 20 min.", "r²SCAN relaxation, 2 runs (spin-polarised): 60 s (16 atoms, 120 k-points, 5 steps) and 1.7 min (32 atoms, 60 k-points, 4 steps) on 16 vCPUs (Intel Xeon).", "r²SCAN single point with band energies (16 atoms, 256 k-points, bands at 142 k-points, spin-polarised): 2.0 min on 16 vCPUs (Intel Xeon).", "Together these used 6.7 vCPU-hours."]}}